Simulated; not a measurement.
{"formula": "Ba3SnNb2O9", "space_group": "P-3m1", "property": "Bader charges", "method": {"name": "r²SCAN, with Bader's analysis of the density", "program": "our DFT code", "known_error": "In our tests on over 100 crystals, our DFT code's and VASP's mean charges of an element differed by 0.01 e in the median, and by about 0.3 e at most, in perchlorates, where our DFT code's match a calculation with all the electrons."}, "notes": ["Sites are numbered by element in the order of the structure's list, and are given only where an element's atoms differ by 0.05 e or more.", "A Bader charge is not an oxidation state: in a salt it's usually smaller, and in an alloy it also counts how the atoms share the space.", "Our own script averages the atoms' charges, and gives any maximum of the density on a bond between two like atoms of a non-metal or metalloid to those atoms.", "The values leave out spin–orbit coupling.", "The remaining notes are on the crystal's structure and ground state.", "The gap in r²SCAN is typically 20 to 30% too narrow, by our tests."], "structure": {"cell": {"a": 5.915, "c": 7.655}, "sites": [["Ba", "1a", 0, 0, 0], ["Ba", "2d", "1/3", "2/3", 0.3035], ["Sn", "1b", 0, 0, 0.5], ["Nb", "2d", "1/3", "2/3", 0.8342], ["O", "3e", 0.5, 0, 0], ["O", "6i", 0.1746, 0.8254, 0.7045]], "relaxed_in": "r²SCAN", "starting_structure": "a calculated one from the Alexandria database"}, "values": {"mean_charges_e": {"Ba": 1.6, "Sn": 1.5, "Nb": 2.79, "O": -1.32}, "charges_of_unlike_sites_e": {"O1": -1.37, "O2": -1.3}, "mean_basin_volumes_Å3": {"Ba": 23.4, "Sn": 17.4, "Nb": 9.0, "O": 14.0}}, "ground_state": {"method": "r²SCAN", "program": "our DFT code", "energy_above_hull_meV_per_atom": 123, "magnetic_order": "none"}, "run_times": {"this_property": ["Our DFT code, r²SCAN single point with Bader charges (15 atoms, 240 k-points): 15 s on 4 vCPUs (AMD EPYC)."]}}